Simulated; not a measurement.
{"formula": "Sb2TeSe2", "space_group": "R3m", "property": "second-order optical susceptibility", "method": {"name": "r²SCAN perturbation theory to third order, for the electrons at low frequency with the ions held, on the structure from r²SCAN+rVV10", "program": "The DFT code, with our own scripts for the figures over directions", "known_error": "The error of these figures isn't known, since our tests against measurement counted no such run."}, "notes": ["The response has local fields but no excitons, and keeps r²SCAN's own gap, which is about 0.6 eV on its k-mesh, though a mesh can miss the band edges.", "If spin–orbit coupling, which this response leaves out, makes the real gap narrower than r²SCAN's is without it, the electrons' response is probably larger, and if it closes or inverts the gap these values don't hold.", "The remaining notes are on the crystal's structure and ground state.", "The ground state's two gaps alone don't show whether spin–orbit coupling has inverted the bands.", "Without spin–orbit coupling, a narrow gap in r²SCAN+rVV10 of a compound of Sb, Te, Hg or Tl can be too wide as well as too narrow.", "With spin–orbit coupling a gap in r²SCAN+rVV10 is usually too narrow, unless the bands are inverted, so it needn't be nearer the real one than the gap without."], "caution": "Some of these results are doubtful; see the notes after them.", "structure": {"cell": {"a": 4.116, "c": 29.681}, "sites": [["Sb", "3a", 0, 0, 0], ["Sb", "3a", 0, 0, 0.2097], ["Te", "3a", 0, 0, 0.3928], ["Se", "3a", 0, 0, 0.6041], ["Se", "3a", 0, 0, 0.8258]], "relaxed_in": "r²SCAN+rVV10", "starting_structure": "a calculated one from the Materials Project"}, "values": {"powder_d_pm_per_V": null, "largest_d_with_pump_and_harmonic_polarised_alike_pm_per_V": null}, "ground_state": {"method": "r²SCAN+rVV10", "program": "dft", "energy_above_hull_meV_per_atom": 9, "magnetic_order": "none"}, "notes_on_the_results": {"notes": ["This run failed a check, so its figures are only in these notes, as calculated, and aren't given as values. In r²SCAN+rVV10 the least direct gap is only 0.55 eV, which is too small for us to rely on a response of third order. The program's own bound on the numerical error of its third-order response, in r²SCAN, stayed over a quarter of the largest entry on the meshes that were tried.", "d = χ⁽²⁾/2 in pm/V, with x along a and z along c: d₂₂ = +1143, d₃₁ = +576, d₃₃ = +221, and symmetry gives the rest.", "Kurtz and Perry's root mean square over orientations, as for a powder, is 991 pm/V. With the pump and its harmonic polarised alike, d reaches 1480 pm/V, at θ = 69° from z and φ = −30° from x.", "The electrons' refractive index at low frequency is 5.502 for light polarised across c and 4.076 along it. Miller's ratio, the powder's d over the cube of the mean susceptibility of 24.7, is 0.066 pm/V.", "The k-points, the basis and the real-space grids leave an error of up to about 100% of the largest entry of χ⁽²⁾. That is the program's own bound, whose part from the k-points was 2 to 25 times the true error in our tests.", "The remaining notes are on the crystal's structure and ground state.", "Learned potentials relaxed some other structures of this formula and put them higher, and DFT didn't calculate them, so one may still be lower."]}, "run_times": {"this_property": ["r²SCAN DFPT Raman tensors and χ⁽²⁾ with their ground state, 2 runs (5 atoms, 16×16×16 k-mesh for the field's response in a reduced basis): 60 min (6×6×6 k-mesh) and 1.7 h (8×8×8 k-mesh) on 32 vCPUs."]}}